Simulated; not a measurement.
{"formula": "MgSiO3", "space_group": "Pbca", "property": "spin–orbit splittings at the band edges", "method": {"name": "r²SCAN with spin–orbit coupling", "program": "dft", "known_error": "In our tests on 11 semiconductors with no atom heavier than tellurium, r²SCAN's split-off energies were typically 5% under the measured ones (in Carrier and Wei, arXiv:cond-mat/0403409), while its gaps are usually too narrow, and its spin splittings have had only one test against measurement (Sakano et al., arXiv:1205.3005)."}, "notes": ["The bands, and so the gap, were made self-consistent with spin–orbit coupling, with no atom moved.", "The crystal has an inversion, which with time reversal keeps every level twofold, so no band's spins are split.", "Coordinates of k are in the reciprocal axes of the conventional cell.", "The remaining notes are on the crystal's structure and ground state.", "The gap in r²SCAN is typically 20 to 30% too narrow, by our tests."], "values": {"r²SCAN_gap_without_the_coupling_eV": 5.69, "r²SCAN_gap_with_the_coupling_eV": 5.69, "valence_top_at": "near k = (0.04, 0, 0)", "conduction_bottom_at": "Γ", "valence_spin_splitting_meV": 0, "valence_spin_splitting_coefficient_α_eV_Å": 0, "conduction_spin_splitting_meV": 0, "conduction_spin_splitting_coefficient_α_eV_Å": 0}, "measured": ["Measured: band gap 8.8 eV (enstatite, 300 K, normal-incidence specular reflectance)."], "structure": {"cell": {"a": 5.174, "b": 18.238, "c": 8.811}, "sites": [["Mg", "8c", 0.1359, 0.1241, 0.1543], ["Mg", "8c", 0.143, 0.1232, 0.5128], ["Si", "8c", 0.0497, 0.7284, 0.6582], ["Si", "8c", 0.2004, 0.0265, 0.8373], ["O", "8c", 0.0327, 0.6833, 0.1596], ["O", "8c", 0.0412, 0.6889, 0.4973], ["O", "8c", 0.1062, 0.5525, 0.6939], ["O", "8c", 0.1674, 0.1969, 0.7213], ["O", "8c", 0.1882, 0.5674, 0.9827], ["O", "8c", 0.1987, 0.5623, 0.3402]], "relaxed_in": "r²SCAN", "starting_structure": "a measured one from the Crystallography Open Database"}, "ground_state": {"method": "r²SCAN", "program": "dft", "energy_above_hull_meV_per_atom": 0, "magnetic_order": "none"}, "notes_on_the_results": {"notes": ["Without the coupling, neither edge is a threefold level that lies clear of the other bands, so no split-off energy is given."]}, "run_times": {"this_property": ["r²SCAN+SOC single point with band energies (80 atoms, 12 k-points, with a search for the band edges over many further k-points): 88 s on 16 vCPUs (AMD EPYC)."]}}